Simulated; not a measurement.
{"material": "amorphous SiO₂/largely crystalline HfO₂ with an oxide layer of 75% Cs and 25% Pb", "family": "dipole layers between amorphous silica and largely crystalline hafnia", "design": {"dopant": "Cs", "codopant": "Pb", "share": 25}, "added_cations_1e14_per_cm2": {"Cs": 5.44, "Pb": 1.81}, "method": "Learned potentials made this structure. NEP89 quenched the two films, and PET-MAD relaxed them, and then, with every mass set to 25 u, melted the middle of the stack at 5000 K, held it at 3200 K for 4.5 ps, cooled it to 1400 K in 9 ps and then to 100 K, and relaxed it. r²SCAN at 500 eV (PAW, Γ point, dipole correction) then relaxed it for up to 12 steps, towards 0.12 eV/Å. Atoms tagged 0 stayed where the potentials put them, and those tagged 2 moved as one body. The undoped stacks' and crystalline oxides' values were calculated beforehand in the DFT code, with the same PAW files. A threshold shift is the vacuum step of a blank, which is the same stack with a layer of HfO₂, less this stack's.", "check_against_measurements": "This method missed its check: for six elements, differences between mean shifts were 0.32 V off, where 0.25 was allowed and predicting no change gives 0.44. That supports a large change's direction, and not its size. The other quantities are unchecked. No measured shift was compared for Cs. No measured shift was compared for Pb.", "limits": "There is no silicon channel, gate metal or fixed charge, and the layer was put at the interface by hand. The potentials have no explicit long-range electrostatics. PET-MAD's energies favour large dipoles more than r²SCAN's do, so it probably exaggerates differences between layers. The slab's free faces can set its gap. The melt's height is fixed by an assumed volume for each oxide, which the added thickness mostly repeats.", "note": "This is one small glass. Its step scatters from glass to glass by 0.6 to 1.2 V, depending on the layer, so only the mean of many is a prediction. A state's shares are as the DFT code divides it among the atoms, and another division would give other shares.", "zero_of_the_shifts": "The blank only adds HfO₂ to HfO₂, which should shift nothing, yet its vacuum step lies 0.26 ± 0.05 V from that of the stack with no layer, for an unknown cause. So the zero of these shifts is unsure by about that much, and those from the blank were mostly more negative than the measured ones.", "threshold_shift_of_all_cells_V": {"mean": -2.036, "standard_error": 0.105, "cells": 127, "mean_from_the_stack_with_no_layer": -1.767}, "r2SCAN": {"vacuum_step_hafnia_less_silica_eV": -0.7, "slab_gap_eV": 3.526, "highest_filled_state_shares": {"O": 0.89, "Si": 0.0, "Hf": 0.07, "Pb": 0.01, "Cs": 0.03}, "lowest_empty_state_shares": {"O": 0.35, "Si": 0.02, "Hf": 0.01, "Pb": 0.56, "Cs": 0.07}, "threshold_shift_V": -0.666, "largest_force_left_eV_per_angstrom": 0.145, "dopants": {"Cs": {"effective_coordination_number": 5.41, "oxygen_bond_angstrom": 3.046, "share_of_its_oxygens_on_Si": 0.76, "share_of_its_oxygens_on_Hf": 0.31}, "Pb": {"effective_coordination_number": 2.61, "oxygen_bond_angstrom": 2.215, "share_of_its_oxygens_on_Si": 0.67, "share_of_its_oxygens_on_Hf": 0.33}}, "Si_O_Si_bridges": 44, "oxygens_on_one_Si": 9, "O_O_bonds": 0}, "structure_from_the_learned_potentials": {"cell_angstrom": [10.5, 10.5, 30.0], "elements": "O O O O O Si Si O Si Si Si Si O O O O O O Si O O O Si O Si Si O Si Si O O O O O O Si O O O O Si O O O O Si Si Si O O O Si Si Si O O O O O O O Si O O O Si O O Si Si O O Hf O O O Hf Hf O O O O Hf O O Hf O O Hf O Hf O O O Hf O O O O O Hf Hf O O O O O O O Hf O O O O O O O Hf Hf Hf Hf O O O O O Hf O O Hf Hf O O Hf Hf O O Hf Hf O Hf Hf O O Pb O Pb Cs O O Cs O Cs Cs O Cs Cs", "tags": "0001110111010010110000111011001110100011000101001010110000100111100011111221121121211121112222111222211222222112111211222111222222121121121112211111111111111", "positions_angstrom": [[0.65, 7.372, 8.462], [7.923, 1.244, 8.691], [8.606, 9.774, 5.678], [2.414, 3.248, 12.636], [3.8, 1.3, 11.471], [7.492, 7.107, 9.829], [7.054, 9.508, 6.12], [8.894, 7.869, 10.012], [8.457, 2.719, 8.979], [6.521, 4.458, 10.675], [3.577, 5.791, 7.053], [5.872, 8.211, 11.973], [9.646, 9.429, 7.986], [1.666, 3.479, 5.126], [0.829, 8.395, 10.608], [0.365, 2.667, 7.224], [3.806, 2.606, 17.688], [3.14, 5.674, 11.039], [6.63, 6.561, 6.856], [2.725, 1.775, 6.747], [2.504, 6.864, 6.454], [7.392, 6.573, 8.3], [2.619, 2.356, 11.321], [2.312, 3.5, 15.242], [6.113, 2.896, 13.255], [6.426, 0.661, 8.428], [5.64, 0.57, 9.82], [4.927, 1.432, 17.512], [10.016, 9.482, 6.417], [9.395, 3.806, 5.353], [9.958, 2.418, 9.56], [7.461, 5.771, 10.756], [4.648, 2.827, 14.016], [0.58, 0.2, 6.234], [6.285, 1.513, 12.331], [1.262, 1.297, 7.237], [8.175, 3.65, 7.666], [7.003, 2.709, 5.427], [7.53, 3.314, 10.157], [5.221, 4.675, 9.671], [0.353, 3.848, 6.077], [1.536, 0.612, 8.666], [5.041, 6.431, 7.144], [7.099, 8.119, 12.919], [3.737, 4.37, 6.307], [3.318, 6.322, 12.586], [5.783, 1.675, 5.736], [3.136, 2.977, 5.742], [7.3, 3.176, 14.215], [4.432, 2.27, 5.009], [1.245, 1.527, 11.145], [7.929, 3.869, 6.08], [3.602, 4.746, 9.796], [0.366, 1.071, 9.865], [6.676, 9.743, 7.693], [6.801, 7.912, 5.951], [5.627, 1.62, 7.37], [6.175, 0.134, 5.294], [6.21, 7.963, 10.346], [0.434, 5.36, 6.694], [0.163, 8.031, 6.001], [10.209, 8.717, 9.406], [9.973, 10.301, 10.176], [5.898, 4.065, 12.091], [5.13, 9.675, 11.945], [0.928, 6.899, 6.907], [2.892, 5.455, 8.484], [7.207, 5.324, 5.969], [5.277, 0.668, 11.413], [3.261, 3.679, 13.995], [2.923, 3.291, 10.016], [3.719, 5.235, 13.724], [10.208, 2.56, 19.424], [1.596, 0.116, 22.978], [10.34, 8.221, 24.988], [6.876, 6.253, 21.298], [6.898, 7.794, 19.809], [3.343, 1.533, 23.462], [8.674, 1.191, 19.258], [1.589, 1.641, 19.492], [6.845, 0.163, 24.933], [2.305, 4.32, 19.074], [10.341, 6.781, 23.465], [8.514, 9.011, 19.352], [3.396, 6.584, 21.282], [8.805, 5.27, 20.849], [5.092, 7.896, 23.174], [4.982, 1.075, 19.236], [1.522, 0.011, 20.765], [3.307, 7.751, 17.32], [5.093, 9.369, 24.563], [8.604, 5.367, 22.979], [3.342, 0.163, 24.934], [8.589, 7.893, 23.177], [3.396, 2.681, 19.715], [3.225, 9.305, 20.626], [10.264, 1.28, 21.307], [6.839, 8.222, 24.991], [5.092, 2.647, 23.171], [6.844, 5.412, 24.934], [5.093, 4.118, 24.562], [1.718, 5.331, 20.783], [8.671, 6.562, 19.351], [10.345, 5.412, 24.938], [3.343, 5.414, 24.936], [3.343, 8.223, 24.989], [8.604, 0.116, 22.979], [1.595, 5.366, 22.979], [10.345, 0.161, 24.936], [10.343, 7.991, 19.73], [0.037, 4.112, 20.709], [8.593, 2.644, 23.176], [1.02, 9.469, 19.087], [10.312, 9.238, 21.284], [1.544, 6.84, 19.4], [1.592, 7.894, 23.178], [0.016, 3.184, 17.622], [3.519, 7.756, 19.138], [3.341, 6.784, 23.464], [6.84, 6.783, 23.465], [1.593, 9.368, 24.564], [6.422, 2.115, 17.494], [8.238, 3.722, 19.721], [3.301, 4.035, 21.278], [5.097, 0.12, 22.978], [10.345, 2.972, 24.986], [8.593, 9.367, 24.564], [6.841, 2.973, 24.987], [1.596, 2.644, 23.174], [1.595, 4.118, 24.563], [8.608, 10.402, 20.885], [3.345, 2.972, 24.988], [5.199, 6.445, 19.29], [4.951, 5.256, 20.914], [6.842, 1.534, 23.463], [10.382, 6.562, 21.348], [5.343, 8.945, 19.235], [8.596, 4.118, 24.563], [5.01, 10.265, 20.828], [6.832, 1.228, 21.225], [6.905, 2.275, 19.421], [10.344, 1.531, 23.462], [5.094, 5.369, 22.977], [3.407, 1.244, 21.321], [0.639, 6.323, 11.053], [4.584, 7.294, 12.402], [1.458, 4.769, 17.043], [9.503, 9.411, 12.927], [4.566, 0.275, 16.554], [1.863, 6.914, 12.851], [5.718, 4.736, 16.473], [5.417, 3.608, 19.89], [1.708, 0.452, 16.624], [5.225, 8.471, 15.381], [6.823, 9.137, 21.286], [3.46, 8.801, 9.209], [9.959, 3.564, 13.919]]}, "structure_after_r2SCAN": {"cell_angstrom": [10.5, 10.5, 30.0], "elements": "O O O O O Si Si O Si Si Si Si O O O O O O Si O O O Si O Si Si O Si Si O O O O O O Si O O O O Si O O O O Si Si Si O O O Si Si Si O O O O O O O Si O O O Si O O Si Si O O Hf O O O Hf Hf O O O O Hf O O Hf O O Hf O Hf O O O Hf O O O O O Hf Hf O O O O O O O Hf O O O O O O O Hf Hf Hf Hf O O O O O Hf O O Hf Hf O O Hf Hf O O Hf Hf O Hf Hf O O Pb O Pb Cs O O Cs O Cs Cs O Cs Cs", "tags": "0001110111010010110000111011001110100011000101001010110000100111100011111221121121211121112222111222211222222112111211222111222222121121121112211111111111111", "positions_angstrom": [[0.65, 7.372, 8.462], [7.923, 1.244, 8.691], [8.606, 9.774, 5.678], [2.473, 3.129, 12.78], [3.833, 1.319, 11.447], [7.528, 7.11, 9.831], [7.054, 9.508, 6.12], [8.94, 7.841, 10.001], [8.468, 2.715, 8.975], [6.536, 4.461, 10.672], [3.577, 5.791, 7.053], [5.985, 8.268, 12.003], [9.646, 9.429, 7.986], [1.666, 3.479, 5.126], [0.875, 8.418, 10.621], [0.365, 2.667, 7.224], [5.197, 2.387, 17.666], [3.208, 5.778, 11.079], [6.63, 6.561, 6.856], [2.725, 1.775, 6.747], [2.504, 6.864, 6.454], [7.392, 6.573, 8.3], [2.623, 2.356, 11.378], [2.718, 3.405, 15.407], [6.283, 2.805, 13.196], [6.426, 0.661, 8.428], [5.628, 0.53, 9.802], [6.426, 1.329, 17.493], [10.016, 9.482, 6.417], [9.395, 3.806, 5.353], [9.968, 2.408, 9.551], [7.461, 5.78, 10.76], [4.836, 2.728, 13.988], [0.58, 0.2, 6.234], [6.374, 1.431, 12.255], [1.262, 1.297, 7.237], [8.175, 3.65, 7.666], [7.003, 2.709, 5.427], [7.534, 3.324, 10.128], [5.21, 4.684, 9.701], [0.353, 3.848, 6.077], [1.536, 0.612, 8.666], [5.041, 6.431, 7.144], [7.274, 8.338, 12.874], [3.737, 4.37, 6.307], [3.521, 6.35, 12.649], [5.783, 1.675, 5.736], [3.136, 2.977, 5.742], [7.518, 3.036, 14.117], [4.432, 2.27, 5.009], [1.26, 1.521, 11.152], [7.929, 3.869, 6.08], [3.59, 4.798, 9.84], [0.384, 1.07, 9.865], [6.676, 9.743, 7.693], [6.801, 7.912, 5.951], [5.627, 1.62, 7.37], [6.175, 0.134, 5.294], [6.279, 8.002, 10.368], [0.434, 5.36, 6.694], [0.163, 8.031, 6.001], [10.245, 8.677, 9.394], [9.997, 10.291, 10.148], [5.976, 4.009, 12.094], [5.076, 9.639, 11.937], [0.928, 6.899, 6.907], [2.892, 5.455, 8.484], [7.207, 5.324, 5.969], [5.28, 0.63, 11.396], [3.459, 3.593, 14.021], [2.871, 3.376, 10.126], [3.828, 5.153, 13.701], [11.61, 2.404, 19.586], [3.036, -0.052, 23.011], [11.78, 8.053, 25.021], [8.306, 6.121, 21.327], [8.331, 7.639, 19.838], [4.783, 1.364, 23.494], [10.071, 1.042, 19.317], [2.976, 1.468, 19.505], [8.285, -0.005, 24.966], [3.581, 4.115, 19.05], [11.781, 6.613, 23.498], [9.952, 8.854, 19.37], [4.835, 6.422, 21.309], [10.237, 5.149, 20.912], [6.532, 7.728, 23.207], [6.458, 0.912, 19.194], [2.968, -0.154, 20.783], [4.797, 7.634, 17.346], [6.533, 9.201, 24.596], [10.044, 5.199, 23.012], [4.783, -0.005, 24.967], [10.03, 7.725, 23.21], [4.771, 2.536, 19.684], [4.676, 9.161, 20.672], [11.688, 1.112, 21.358], [8.279, 8.054, 25.024], [6.532, 2.479, 23.204], [8.284, 5.244, 24.966], [6.533, 3.95, 24.595], [3.138, 5.175, 20.804], [10.115, 6.393, 19.366], [11.786, 5.244, 24.971], [4.783, 5.246, 24.969], [4.784, 8.055, 25.022], [10.044, -0.052, 23.012], [3.035, 5.198, 23.012], [11.785, -0.007, 24.969], [11.79, 7.842, 19.75], [1.457, 3.974, 20.817], [10.033, 2.476, 23.209], [2.5, 9.294, 19.102], [11.759, 9.093, 21.289], [2.996, 6.686, 19.43], [3.032, 7.726, 23.211], [1.066, 3.147, 17.805], [4.95, 7.622, 19.179], [4.781, 6.615, 23.496], [8.28, 6.615, 23.498], [3.033, 9.2, 24.597], [7.878, 2.114, 17.512], [9.62, 3.531, 19.983], [4.707, 3.894, 21.241], [6.538, -0.048, 23.011], [11.785, 2.803, 25.019], [10.033, 9.199, 24.596], [8.281, 2.805, 25.02], [3.036, 2.476, 23.207], [3.035, 3.949, 24.596], [10.027, 10.236, 20.918], [4.785, 2.804, 25.021], [6.616, 6.292, 19.316], [6.384, 5.101, 20.942], [8.282, 1.366, 23.496], [11.828, 6.436, 21.373], [6.786, 8.801, 19.267], [10.036, 3.95, 24.596], [6.46, 10.139, 20.847], [8.229, 1.065, 21.258], [8.306, 2.155, 19.482], [11.784, 1.363, 23.495], [6.534, 5.2, 23.01], [4.854, 1.108, 21.308], [0.697, 6.466, 11.421], [4.888, 7.172, 12.513], [2.368, 4.754, 17.18], [9.441, 10.024, 12.884], [6.219, 0.204, 16.447], [2.159, 7.104, 12.974], [6.167, 4.719, 16.321], [6.792, 3.447, 19.908], [3.317, 0.172, 16.436], [7.083, 8.292, 15.796], [8.269, 8.979, 21.309], [3.479, 8.753, 9.249], [9.964, 2.624, 15.389]]}, "run_times": ["melt and quench of 2 cells with the learned potential PET-MAD, 64 runs (157 atoms): 2,016 to 4,639 s each on 4 vCPUs (AMD EPYC, Intel Xeon).", "r²SCAN relaxation, 127 runs (157 atoms): 111 to 1,214 s each on 16 vCPUs (AMD EPYC, Intel Xeon).", "HSE06 single point, 4 runs (157 atoms): 427 to 659 s each on 16 vCPUs (AMD EPYC)."]}